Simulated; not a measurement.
{"material": "amorphous Ta₅₁Hf₄₉ oxide", "family": "amorphous high-κ oxides", "design": {"base": "Hf", "second": "Ta", "second_percent": 51, "third": null, "third_percent": 0, "fourth": null, "fourth_percent": 0, "nitrogen": 0}, "nominal_atomic_percent": {"Hf": 15.05, "O": 69.28, "Ta": 15.67}, "method": "One cell of this glass, which learned potentials quenched from the melt and DFT then relaxed. One cell's values scatter about the glass's. Springs kept the hot anions from pairing. So fast a quench leaves more disorder than a real glass has, and the composition may really crystallise or unmix. VASP then calculated the cells in r²SCAN+rVV10 at one k-point, without spin. A cell counts as relaxed if no force is over 0.15 eV/Å. A learned potential proposes how the ions follow a strain or a field, and directions in which it slides are pinned. That can leave one cell's modulus a fifth too high. The moduli are Voigt's averages, an upper bound. Neighbours are counted within 1.32 times the cation's usual distance to its three nearest anions, and their means are over the cations. The mean bond length averages each kind of bond's median. The formation energy is from the elements' crystals and molecules, whose runs had their own cutoff and k-meshes, with no correction. The electrons' responses are plain r²SCAN's. The spectrum is of independent electrons on a finer mesh, with the empty bands raised by HSE06's shift. Tauc's line is fitted where α is 30,000 to 200,000 per cm, and no gap is given where it ends well below the cells' lowest transitions. The index is at 633 nm, from ε∞ in a finite field, with that spectrum's dispersion.", "check_against_measurements": {"summary": "Against measurements on dense films and bulk glasses of oxides and oxynitrides, this method's mean error, and its root-mean-square error in a change, were: density 1% low and 5% (45 cases); Young's modulus 18% low and 21% (29 cases); index 1% high and 3% (34 cases); dielectric constant κ 3% low and 37% (76 cases); Tauc gap 13% low and 23% (31 cases, and 1 with no value). Over amorphous materials of all sorts, they were 1% high and 2% for 50 bond lengths, and 1% high and 13% for 53 coordination numbers. No formation energy or thermal conductivity was compared.", "properties": {"density": {"bar": "met", "least_change_taken_as_resolved": "12%"}, "Young's modulus": {"bar": "missed, with an error in a change of 21% (23% among films), against a bar of 11% and 64% for predicting no change", "least_change_taken_as_resolved": "26%"}, "refractive index": {"bar": "missed, with an error in a change of 4.1% among films, against a bar of 3.5% and 19% for predicting no change", "least_change_taken_as_resolved": "7%"}, "dielectric constant κ": {"bar": "missed, with an error in a change of 37% (45% among films), against a bar of 15% and 90% for predicting no change", "least_change_taken_as_resolved": "57%"}, "Tauc gap": {"bar": "missed, with an error in a change of 23%, against a bar of 9% and 39% for predicting no change", "least_change_taken_as_resolved": "26%"}, "mean bond length": {"bar": "missed, with an error in a change of 2.7% among films, against a bar of 2% and 22% for predicting no change", "least_change_taken_as_resolved": "4%"}, "mean coordination number": {"bar": "missed, with an error in a change of 13% (15% among films), against a bar of 10% and 69% for predicting no change", "least_change_taken_as_resolved": "17%"}}}, "atoms_in_the_cell": {"Hf": 15, "O": 70, "Ta": 16}, "density_g_per_cm3": 8.478, "youngs_modulus_gpa": 121.772, "mean_coordination": 5.968, "mean_bond_length_angstrom": 2.043, "formation_energy_ev_per_atom": -3.34, "bulk_modulus_gpa": 97.851, "shear_modulus_gpa": 47.104, "failures": [], "structure_from_the_learned_potential": {"cubic_cell_side_angstrom": 10.99, "positions_angstrom": {"Hf": [[8.761, 1.422, 5.067], [5.514, 0.517, 4.413], [9.595, 5.271, 1.177], [1.162, 9.764, 9.327], [5.321, 1.181, 10.71], [5.56, 6.158, 1.744], [7.37, 6.642, 10.221], [1.782, 7.484, 1.106], [10.239, 9.651, 2.873], [8.054, 5.088, 4.23], [1.95, 10.921, 1.338], [3.539, 3.295, 2.242], [9.018, 9.483, 8.656], [3.686, 8.293, 3.852], [0.832, 5.572, 3.647]], "O": [[9.626, 3.603, 8.478], [6.847, 5.215, 5.907], [7.189, 1.491, 0.661], [7.659, 10.063, 7.184], [6.632, 4.607, 2.763], [4.517, 9.654, 6.829], [0.785, 5.032, 8.407], [5.135, 2.747, 1.052], [5.814, 0.446, 8.583], [1.76, 1.138, 5.452], [0.315, 6.212, 1.764], [1.708, 3.715, 3.575], [3.239, 4.48, 9.399], [6.493, 9.694, 4.629], [6.775, 1.216, 5.827], [9.509, 1.629, 10.079], [1.124, 2.524, 9.047], [2.178, 7.1, 3.17], [0.862, 0.125, 10.678], [9.866, 1.684, 6.662], [3.23, 9.297, 1.946], [4.635, 6.369, 8.166], [9.061, 10.404, 4.603], [7.415, 2.915, 7.463], [0.58, 9.079, 1.471], [0.839, 10.872, 3.24], [4.158, 6.875, 5.304], [1.963, 9.093, 5.541], [10.326, 2.057, 3.977], [4.97, 3.898, 7.168], [7.35, 8.263, 9.002], [10.748, 3.863, 0.142], [9.425, 0.421, 1.736], [6.464, 7.918, 6.634], [6.075, 7.816, 0.344], [2.806, 1.383, 2.689], [8.25, 10.253, 10.396], [7.84, 2.952, 4.031], [8.709, 3.339, 1.547], [7.025, 5.357, 8.599], [0.744, 6.227, 5.535], [5.176, 2.363, 3.51], [4.803, 9.164, 9.485], [0.998, 7.852, 7.831], [8.062, 7.221, 4.563], [5.373, 2.713, 9.299], [5.739, 5.299, 10.736], [7.057, 0.727, 3.009], [4.34, 1.212, 6.184], [9.455, 6.269, 7.742], [2.241, 10.671, 7.885], [10.672, 8.215, 4.164], [9.829, 5.157, 3.289], [9.701, 8.668, 6.651], [9.419, 6.191, 10.299], [4.093, 5.102, 2.576], [10.488, 8.507, 9.649], [5.288, 7.713, 2.949], [8.436, 9.082, 2.074], [10.495, 10.861, 8.398], [1.217, 6.22, 10.474], [3.87, 10.297, 4.388], [3.589, 0.371, 0.126], [0.639, 1.837, 1.644], [3.789, 7.055, 0.745], [2.464, 8.838, 10.552], [9.223, 4.372, 5.732], [2.405, 3.683, 0.66], [5.772, 10.331, 0.859], [7.794, 6.163, 1.218]], "Ta": [[10.922, 6.587, 8.929], [2.934, 10.767, 6.179], [0.421, 8.015, 5.921], [7.697, 10.511, 1.146], [5.753, 2.123, 7.346], [6.779, 2.626, 2.369], [1.147, 1.756, 3.756], [5.907, 9.507, 8.012], [1.47, 4.183, 10.09], [5.017, 4.656, 9.087], [9.964, 2.061, 0.845], [8.48, 4.599, 7.409], [7.954, 8.879, 5.396], [10.468, 1.858, 8.447], [4.438, 8.855, 0.334], [5.441, 6.35, 6.489]]}}, "structure_relaxed_by_dft": {"cubic_cell_side_angstrom": 10.944, "positions_angstrom": {"Hf": [[8.689, 1.365, 4.975], [5.463, 0.54, 4.375], [9.582, 5.222, 1.181], [1.141, 9.729, 9.302], [5.286, 1.171, 10.635], [5.556, 6.161, 1.764], [7.367, 6.628, 10.206], [1.796, 7.445, 1.119], [10.198, 9.561, 2.87], [8.041, 5.039, 4.21], [1.922, 10.88, 1.349], [3.523, 3.273, 2.237], [8.964, 9.463, 8.603], [3.668, 8.276, 3.885], [0.829, 5.58, 3.671]], "O": [[9.616, 3.573, 8.412], [6.917, 5.242, 5.914], [7.148, 1.474, 0.63], [7.591, 10.03, 7.14], [6.609, 4.585, 2.732], [4.464, 9.602, 6.785], [0.789, 5.01, 8.346], [5.12, 2.735, 1.023], [5.798, 0.473, 8.503], [1.696, 1.164, 5.473], [0.343, 6.167, 1.763], [1.692, 3.712, 3.559], [3.227, 4.573, 9.359], [6.431, 9.664, 4.581], [6.719, 1.226, 5.797], [9.468, 1.59, 9.975], [1.167, 2.502, 8.953], [2.192, 7.07, 3.173], [0.8, 0.146, 10.654], [9.767, 1.62, 6.6], [3.2, 9.25, 1.974], [4.688, 6.457, 8.219], [9.025, 10.298, 4.56], [7.364, 2.927, 7.437], [0.582, 9.037, 1.447], [0.814, 10.814, 3.247], [4.11, 6.807, 5.312], [1.923, 9.08, 5.542], [10.239, 2.032, 3.908], [4.978, 4.058, 7.116], [7.324, 8.204, 8.937], [10.724, 3.82, 0.129], [9.391, 0.381, 1.7], [6.413, 7.838, 6.588], [6.088, 7.824, 0.364], [2.796, 1.366, 2.726], [8.147, 10.194, 10.341], [7.776, 2.946, 4.025], [8.691, 3.277, 1.518], [7.024, 5.324, 8.613], [0.767, 6.174, 5.578], [5.152, 2.358, 3.469], [4.825, 9.235, 9.494], [1.002, 7.856, 7.824], [8.026, 7.18, 4.489], [5.263, 2.726, 9.226], [5.738, 5.308, 10.745], [7.085, 0.74, 3.017], [4.289, 1.257, 6.16], [9.433, 6.264, 7.692], [2.243, 10.652, 7.894], [10.682, 8.083, 4.114], [9.806, 5.113, 3.273], [9.619, 8.621, 6.598], [9.405, 6.143, 10.261], [4.08, 5.082, 2.56], [10.408, 8.477, 9.612], [5.259, 7.722, 2.953], [8.407, 8.993, 2.051], [10.478, 10.785, 8.326], [1.231, 6.184, 10.432], [3.818, 10.288, 4.377], [3.556, 0.377, 0.14], [0.667, 1.813, 1.641], [3.797, 7.028, 0.741], [2.464, 8.825, 10.532], [9.241, 4.331, 5.696], [2.431, 3.589, 0.606], [5.708, 10.327, 0.954], [7.799, 6.142, 1.241]], "Ta": [[10.887, 6.565, 8.911], [2.891, 10.744, 6.165], [0.398, 7.968, 5.919], [7.653, 10.442, 1.167], [5.712, 2.131, 7.305], [6.766, 2.627, 2.316], [1.124, 1.76, 3.754], [5.876, 9.42, 7.952], [1.479, 4.147, 10.015], [5.018, 4.686, 9.097], [9.961, 2.003, 0.792], [8.466, 4.598, 7.357], [7.863, 8.804, 5.369], [10.445, 1.836, 8.354], [4.421, 8.849, 0.371], [5.365, 6.204, 6.496]]}}, "run_times": ["melt and quench on the learned potential PET-MAD-S 1.6 (with VASP's single points, to correct its pressure), 4 runs (101 atoms): 5,577 to 7,570 s each on 4 vCPUs (AMD EPYC, Intel Xeon).", "r²SCAN+rVV10 relaxation in VASP, 6 runs (101 to 104 atoms): 450 to 1,852 s each on 16 vCPUs (AMD EPYC, Intel Xeon).", "r²SCAN response to a field in VASP, 4 runs (101 to 104 atoms): 1,215 to 2,492 s each on 16 vCPUs (AMD EPYC, Intel Xeon).", "r²SCAN+rVV10 force constants in VASP, 4 runs (101 to 104 atoms): 566 to 776 s each on 16 vCPUs (AMD EPYC).", "r²SCAN+rVV10 elastic constants in VASP, 6 runs (101 to 104 atoms): 996 to 1,447 s each on 16 vCPUs (AMD EPYC, Intel Xeon).", "HSE06 levels in VASP, 4 runs (101 to 104 atoms): 180 to 240 s each on 16 vCPUs (Intel Xeon).", "r²SCAN optical spectrum in VASP, 4 runs (101 to 104 atoms): 741 to 923 s each on 16 vCPUs (AMD EPYC, Intel Xeon).", "melt and quench on the learned potential PET-MAD-S 1.6, 2 runs (104 atoms): 3,476 to 3,808 s each on 4 vCPUs (Intel Xeon)."]}